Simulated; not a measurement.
{"formula": "Ca3Zn2In", "space_group": "P4/mmm", "property": "relaxed structure and formation energy", "method": {"name": "r²SCAN", "program": "dft", "known_error": "On alloys and other crystals with few anions or none in our tests, it missed measured formation enthalpies by 0.05 eV per atom and volumes by 1.5% on average. Its competing phases and elements may have used any of our builds. Put on one zero, their energies agreed within 0.13 meV per atom in nine of ten, but about one magnetic run in fifty ended in another state."}, "notes": ["A learned potential took the relaxation's first steps, and DFT finished it. No distortion of lower symmetry was looked for, except any that an order of spins or orbitals brings, so the crystal may be unstable against one.", "The hull is built from a list of measured and predicted phases of these elements, in the same method. Most of those were relaxed by a learned potential and then loosely by DFT, which in a few left the potential's cell as it was.", "The states at the Fermi level are averaged over about 0.1 eV.", "A label such as Ca1 counts that element's sites, in the structure's order.", "The formation energy is relative to fcc Ca, hcp Zn and tetragonal In."], "caution": "Some of these results are doubtful; see the notes after them.", "values": {"formation_energy_eV_per_atom": -0.351, "energy_above_hull_meV_per_atom": 41, "cohesive_energy_eV_per_atom": 2.28, "band_gap_eV": 0.0, "states_at_fermi_level_per_eV_per_atom": 0.52, "unenhanced_sommerfeld_coefficient_mJ_per_K2_per_mol_of_atoms": 1.22, "density_g_per_cm3": 3.94, "volume_Å3_per_atom": 25.69, "magnetic_order": "none", "dimensions_of_bonding": 3, "is_polar": false, "nearest_neighbours_Å": {"Ca–Zn": 3.16, "Ca–In": 3.32}, "neighbours": {"Ca1": "8 Zn at 3.18 Å and 6 Ca (2 at 3.60 and 4 at 3.69 Å)", "Ca2": "4 Zn at 3.16 Å, 4 In at 3.32 Å and 5 Ca (1 at 3.60 and 4 at 3.69 Å)", "Zn": "8 Ca (4 at 3.16 and 4 at 3.18 Å)", "In": "8 Ca at 3.32 Å and 4 In at 3.69 Å"}, "shortest_distances_of_other_pairs_Å": {"Zn–Zn": 3.64, "Zn–In": 3.84}, "lowest_mixture_of_other_formulas": [{"formula": "Ca2In", "space_group": "Pnma", "share_of_atoms": 0.5, "formation_energy_eV_per_atom": -0.468, "structure_is_from": "the Materials Project"}, {"formula": "CaZn2", "space_group": "Imma", "share_of_atoms": 0.5, "formation_energy_eV_per_atom": -0.318, "structure_is_from": "the Materials Project"}], "energy_above_that_mixture_meV_per_atom": 41}, "structure": {"cell": {"a": 3.689, "c": 11.327}, "sites": [["Ca", "1a", 0, 0, 0], ["Ca", "2g", 0, 0, 0.3181], ["Zn", "2h", 0.5, 0.5, 0.1609], ["In", "1d", 0.5, 0.5, 0.5]], "relaxed_in": "r²SCAN", "before_relaxation": {"source": "a calculated one from the Alexandria database", "space_group": "P4/mmm", "cell": {"a": 3.748, "c": 11.177}, "sites": [["Ca", "1a", 0, 0, 0], ["Ca", "2g", 0, 0, 0.3208], ["Zn", "2h", 0.5, 0.5, 0.165], ["In", "1d", 0.5, 0.5, 0.5]]}}, "notes_on_the_results": {"notes": ["Another structure of this formula, one from Alexandria in space group Cmmm, lies 4 meV per atom above the crystal, which counts as a tie, and has nearly the same volume.", "No lower state came from starting with parallel or opposed spins."]}, "run_times": {"relaxation_and_ground_state": ["The learned potential PET-MAD, first guess at the structure, which DFT may not use (6 atoms): 13 s on 4 vCPUs (AMD EPYC).", "r²SCAN single point, 13 runs: from 7 s (6 atoms, 196 k-points, light settings) to 20 s (12 atoms, 128 k-points, spin-polarised, light settings) on 4 vCPUs (AMD EPYC), summing to 2.8 min.", "r²SCAN relaxation (6 atoms, 256 k-points, 4 steps): 15 s on 4 vCPUs (AMD EPYC).", "r²SCAN relaxation (6 atoms, 588 k-points, 4 steps): 11 s on 16 vCPUs (AMD EPYC).", "r²SCAN single point with band energies (6 atoms, 288 k-points, bands at 149 k-points): 22 s on 4 vCPUs (AMD EPYC).", "Together these used 18 vCPU-minutes."]}}